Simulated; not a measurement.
{"formula": "BaYAuSe3", "space_group": "Cmcm", "property": "Seebeck coefficient against doping and temperature", "of": {"carriers": "holes"}, "method": {"name": "Boltzmann equation at a constant relaxation time, on r²SCAN's bands with spin–orbit coupling and without rVV10", "program": "The DFT code and BoltzTraP2 26.3.1", "known_error": "In our only tests with gaps over 1 eV in r²SCAN, on three oxides and TiCoSb, whose gaps reach 2.2 eV, it fell short of all 14 measured coefficients, typically by a third. Our checks add no k-points between the lines that a note describes, so a value can occasionally be off by several times what they show, above all where many bands cross near an edge, as in a supercell."}, "notes": ["Each mass is that of one parabolic band with as many holes and the same conductivity or Seebeck coefficient.", "The values without an axis are for grains of all orientations side by side.", "While one sign of carrier conducts, the coefficient depends on how the relaxation time changes with energy, and not on its length. The second set of values has scattering in proportion to the density of states, which in doped crystals missed measurements by more, nearly always falling short, and sometimes had the wrong sign.", "Doping only moves the Fermi level in the static crystal's bands, which is crude at 10²¹ per cm³. Phonon drag and polarons are left out, and whether the crystal can be so doped or so heated isn't calculated.", "The remaining notes are on the crystal's structure and ground state.", "The gap in r²SCAN+rVV10 is typically 20 to 30% too narrow, by our tests."], "structure": {"cell": {"a": 4.213, "b": 14.101, "c": 10.664}, "sites": [["Ba", "4c", 0, 0.2481, 0.25], ["Y", "4a", 0, 0, 0], ["Au", "4c", 0, 0.5368, 0.25], ["Se", "4c", 0, 0.9213, 0.25], ["Se", "8f", 0, 0.3615, 0.5485]], "relaxed_in": "r²SCAN+rVV10", "starting_structure": "a calculated one from the Alexandria database"}, "values": {"net_doping_per_cm3": [1e+18, 1e+19, 1e+20, 1e+21], "seebeck_coefficient_microvolt_per_K": {"300 K": [427, 237, 95, 42], "600 K": [550, 355, 185, 78], "900 K": [631, 434, 250, 107]}, "seebeck_coefficient_with_scattering_by_density_of_states_microvolt_per_K": {"300 K": [362, 173, 35, 14], "600 K": [461, 265, 93, 20], "900 K": [529, 332, 148, 32]}, "seebeck_coefficient_by_axis_microvolt_per_K": {"a": {"300 K": [422, 231, 84, 41], "600 K": [535, 340, 169, 74], "900 K": [615, 418, 235, 103]}, "b": {"300 K": [430, 240, 93, 23], "600 K": [539, 344, 167, 65], "900 K": [613, 416, 231, 110]}, "c": {"300 K": [440, 251, 118, 47], "600 K": [586, 392, 221, 84], "900 K": [665, 468, 279, 110]}}, "conductivity_over_relaxation_time_1e18_per_ohm_m_s": {"300 K": [0.049, 0.47, 3.7, 24], "600 K": [0.037, 0.37, 3.2, 22], "900 K": [0.03, 0.3, 2.8, 20]}, "conductivity_over_relaxation_time_by_axis_1e18_per_ohm_m_s": {"a": {"300 K": [0.092, 0.88, 6.5, 33], "600 K": [0.065, 0.63, 5.3, 31], "900 K": [0.048, 0.48, 4.3, 29]}, "b": {"300 K": [0.021, 0.21, 1.7, 6.8], "600 K": [0.016, 0.16, 1.4, 6.7], "900 K": [0.012, 0.12, 1.1, 6.6]}, "c": {"300 K": [0.033, 0.32, 2.9, 32], "600 K": [0.031, 0.31, 3.0, 29], "900 K": [0.029, 0.29, 2.9, 26]}}, "undoped_seebeck_coefficient_microvolt_per_K": {"900 K": -38}, "undoped_seebeck_coefficient_with_scattering_by_density_of_states_microvolt_per_K": {"900 K": 178}, "undoped_seebeck_coefficient_by_axis_microvolt_per_K": {"a": {"900 K": -159}, "b": {"900 K": -194}, "c": {"900 K": 373}}, "undoped_conductivity_over_relaxation_time_1e18_per_ohm_m_s": {"900 K": 0.00058}, "undoped_conductivity_over_relaxation_time_by_axis_1e18_per_ohm_m_s": {"a": {"900 K": 0.0011}, "b": {"900 K": 0.00027}, "c": {"900 K": 0.00041}}, "undoped_carriers_of_each_sign_per_cm3": {"900 K": 9400000000000000.0}, "fermi_level_below_the_valence_band_top_eV": {"300 K": [-0.06, 0.0, 0.1, 0.31], "600 K": [-0.2, -0.07, 0.07, 0.3], "900 K": [-0.36, -0.18, 0.01, 0.27]}, "conductivity_mass_in_electron_masses": {"300 K": [0.58, 0.6, 0.77, 1.2], "600 K": [0.76, 0.77, 0.87, 1.3], "900 K": [0.94, 0.95, 1.0, 1.4]}, "seebeck_mass_in_electron_masses": {"300 K": [0.6, 0.61, 0.73, 1.4], "600 K": [0.77, 0.79, 0.91, 1.3], "900 K": [0.97, 0.98, 1.1, 1.3]}, "highest_power_factor_over_relaxation_time_1e10_W_per_m_K2_s": {"300 K": 5.2, "600 K": 15, "900 K": 25}, "doping_at_that_power_factor_per_cm3": {"300 K": 6e+20, "600 K": 6e+20, "900 K": 6e+20}, "seebeck_coefficient_at_that_power_factor_microvolt_per_K": {"300 K": 58, "600 K": 103, "900 K": 137}, "with_a_coefficient_of_at_least_100_microvolt_per_K": {"highest_power_factor_over_relaxation_time_1e10_W_per_m_K2_s": {"300 K": 3.3}, "doping_at_that_power_factor_per_cm3": {"300 K": 5e+19}, "seebeck_coefficient_at_that_power_factor_microvolt_per_K": {"300 K": 127}}, "gap_of_these_bands_eV": 1.48}, "ground_state": {"method": "r²SCAN+rVV10", "program": "dft", "energy_above_hull_meV_per_atom": 16, "magnetic_order": "none"}, "notes_on_the_results": {"notes": ["The bands have a gap of 1.48 eV, against a gap of 1.53 eV without spin–orbit coupling.", "Within 0.3 eV of their top, the valence bands have maxima at Γ (one valley) and at Γ (one valley, 0.17 eV lower).", "The sums count the calculated bands' states within 1.2 eV of the band edges, with BoltzTraP2's limit on the Fermi function's argument (fd._FD_XMAX) set to 60. For the second set, our script finds the mean squared velocity at each energy in bins of 0.005 meV, on up to eight randomly shifted k-meshes.", "BoltzTraP2 interpolated the bands from 405 k-points that symmetry leaves distinct, and misses further points near the edges by about 1 meV. The crystal's lattice planes lie up to 10.7 Å apart, so each k-point near a band edge was put on a line of 12 across the zone, at right angles to those planes. As a check, the sums were repeated with lines of half as many, and with a Fourier series that is smoother from one line to the next, each time with other random shifts. That changes the given tables of Seebeck coefficients and conductivities by 4% or less, with a coefficient's size taken as at least 86 μV/K and at most 500.", "The undoped values hang on the gap, and the coefficient above all on the assumption that electrons and holes have the same relaxation time. At 900 K the two sets disagree even in its sign, so the bands alone don't settle it. At 900 K they hold only for a perfect crystal, since a real one's defects can outnumber so few carriers. At 300 and 600 K so few carriers cross the gap that they aren't given.", "The highest power factor is sought among the dopings of 10¹⁷ to 10²¹ per cm³ that give the coefficient the carriers' own sign, and leave the Fermi level within 0.5 eV of the gap. At 300 K its coefficient is under 100 μV/K in size, so the carriers' own conduction of heat would leave a poor thermoelectric."]}, "run_times": {"this_property": ["r²SCAN single point, 2 runs (12 atoms): 13 s (48 k-points) and 21 s (144 k-points) on 4 vCPUs (AMD EPYC).", "r²SCAN single point with band energies, 2 runs (12 atoms, 48 k-points): 18 s (bands at 16 k-points) and 26 s (bands at 52 k-points) on 4 vCPUs (AMD EPYC).", "r²SCAN+SOC single point with band energies, 3 runs (12 atoms, 48 k-points): from 26 s (bands at 34 k-points) to 64 s (bands at 109 k-points) on 16 vCPUs, summing to 2.1 min.", "r²SCAN+SOC single point with band energies (12 atoms, 48 k-points, bands at 215 k-points): 2.3 min on 16 vCPUs (Intel Xeon).", "BoltzTraP2, band interpolation and Boltzmann transport, 3 runs (12 atoms, 11 bands): from 9 s to 13 s (both of those: 405 irreducible k-points) on 4 vCPUs, summing to 32 s.", "BoltzTraP2, band interpolation and search for valleys (12 atoms, 11 bands, 196 irreducible k-points): 3 s on 4 vCPUs (Intel Xeon).", "Together these used 79 vCPU-minutes."]}}